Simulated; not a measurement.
{"formula": "RhRuF6", "space_group": "R-3", "property": "a calculation that gave no result", "of": {"calculation": "magnetocrystalline anisotropy", "settings": {"functional": "r2SCAN", "self-consistent": false}}, "method": {"name": "magnetocrystalline anisotropy, for the crystal as relaxed in r²SCAN", "program": "dft"}, "notes": ["The remaining notes are on the crystal's structure and ground state.", "r²SCAN can choose the wrong magnetic order, or give one to a crystal that really has none."], "caution": "The crystal's structure or ground state is in some doubt; see the notes after the results.", "structure": {"cell": {"a": 4.935, "c": 13.653}, "sites": [["Rh", "3a", 0, 0, 0], ["Ru", "3b", 0, 0, 0.5], ["F", "18f", 0.0048, 0.3414, 0.2508]], "relaxed_in": "r²SCAN", "starting_structure": "a calculated one from the Open Quantum Materials Database"}, "ground_state": {"method": "r²SCAN", "program": "dft", "energy_above_hull_meV_per_atom": 0, "magnetic_order": "antiferromagnetic", "kind_of_order_is_decided_in_this_method": false}, "notes_on_the_results": {"notes": ["The anisotropy is not settled, since second variation couldn't be solved, and self-consistent runs alone aren't made for an order of so low a symmetry. The finest k-mesh has 80 points, with a smearing of 0.05 eV.", "The remaining notes are on the crystal's structure and ground state.", "The magnetic order is undecided, since the lowest states are too close to rank with confidence.", "Without a U, the gap in r²SCAN of a compound with moments on an open d shell can be several times too narrow.", "The ground state leaves out spin–orbit coupling, which is strong on Ru, and can change or remove the moments, and with them the order and any gap."]}, "run_times": {"this_calculation": ["r²SCAN single point with force-theorem magnetic anisotropy, stopped by an error (16 atoms, 80 k-points, spin-polarised): 31 s on 16 vCPUs (AMD EPYC).", "r²SCAN single point (16 atoms, 80 k-points, spin-polarised): 13 s on 16 vCPUs (AMD EPYC).", "pymatgen, Ewald sums of magnetic dipoles: 1 s on 4 vCPUs (Intel Xeon).", "Together these used 12 vCPU-minutes."]}}